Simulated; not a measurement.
{"formula": "BaZr4(PO4)6", "space_group": "R-3", "property": "point defect", "of": {"defect": "Zr on Ba's site"}, "method": {"name": "r²SCAN supercell at one k-point, searched from several starting structures in PBEsol, corrected for its size, and set against HSE06's band edges", "program": "VASP 6.6.1, with our DFT code for the band edges and the permittivity, and pydefect 0.10.1 for the correction"}, "notes": ["Charges from +3 to −2 were calculated, in a supercell of 105 atoms whose images lie 9.5 Å apart. There, at one mean-value k-point, away from Γ, VASP relaxed 25 defect structures with PBEsol, and then, with r²SCAN, the best at each charge that the defect held. A relaxation stops, often at its first step in the second functional, once it is predicted to gain under 4 meV more in the first or 8 meV in the second, and that gain is counted. One that runs out of steps may have up to 50 meV left. The size correction (after Kumagai and Oba) uses a static permittivity of 9.3 to 12.1 by axis.", "Where Zr has a partly filled d or f shell, its levels are less sure, since r²SCAN misplaces such a shell.", "The remaining notes are on the crystal's structure and ground state.", "The gap in r²SCAN is typically 20 to 30% too narrow, by our tests."], "caution": "Some of these results are doubtful; see the notes after them.", "structure": {"cell": {"a": 8.673, "c": 24.121}, "sites": [["Ba", "3a", 0, 0, 0], ["Zr", "6c", 0, 0, 0.1509], ["Zr", "6c", 0, 0, 0.3522], ["P", "18f", 0.0049, 0.2885, 0.7483], ["O", "18f", -0.0201, 0.1818, 0.8013], ["O", "18f", -0.0047, 0.8129, 0.9073], ["O", "18f", 0.0733, 0.223, 0.7002], ["O", "18f", 0.0573, 0.2194, 0.3989]], "relaxed_in": "r²SCAN", "starting_structure": "a measured one from the Crystallography Open Database"}, "values": {"host_band_gap_eV": 6.43, "stable_charges": [2, 1, 0, -1], "further_charges_may_be_stable": true, "transition_levels": [{"charges": "+2/+1", "above_valence_band_eV": 3.64, "below_conduction_band_eV": 2.79}, {"charges": "+1/0", "above_valence_band_eV": 4.36, "below_conduction_band_eV": 2.07}, {"charges": "0/-1", "above_valence_band_eV": 5.81, "below_conduction_band_eV": 0.62}], "formation_energy_with_fermi_level_at_valence_band_top_eV": {"+2": -3.93, "+1": -0.29, "0": 4.07, "-1": 9.88}, "formation_energy_with_fermi_level_in_mid_gap_eV": 2.5, "growth_for_these_energies": {"favours_the_defect": "most", "chemical_potentials_from_elements_at_0_K_eV": {"Zr": -4.75, "Ba": -5.46}, "in_equilibrium_with": ["elemental P", "solid ZrP₂O₇ (structure by analogy)", "solid Zr₂O(PO₄)₂ from the Materials Project"]}, "opposite_growth": {"chemical_potentials_from_elements_at_0_K_eV": {"Zr": -9.87, "Ba": -7.26}, "in_equilibrium_with": ["O₂ gas at 1000 K and 1 bar", "solid ZrP₂O₇ (structure by analogy)", "solid BaZr(PO₄)₂ from the Materials Project"], "adds_to_formation_energy_eV": 3.33}, "unpaired_electrons": {"+2": 0, "+1": 1, "0": 2, "-1": 3}, "capture_of_a_carrier": {"charge_before": 1, "captures": "hole", "zero_phonon_line_eV": 3.64, "relaxation_energy_eV": 1.33, "mean_phonon_energy_meV": 70, "huang_rhys_factor": 19.0, "classical_barrier_to_nonradiative_capture_eV": 1.0, "emission_peak_if_radiative_eV": 2.31, "emission_width_at_300_K_eV": 0.77}}, "ground_state": {"method": "r²SCAN", "program": "our DFT code", "energy_above_hull_meV_per_atom": 0, "magnetic_order": "none"}, "notes_on_the_results": {"notes": ["Aligned by the mean electrostatic potential, HSE06's valence-band top lies 0.82 eV below r²SCAN's, and its conduction-band bottom 0.37 eV above r²SCAN's, whose gap is 5.24 eV with the supercell's settings. Unless it is said below, a deep level stays put while those edges move, so its depth changes by that edge's shift.", "At a charge of +2, it has 7 O at 2.21 to 2.33 Å, where Ba had 6 O at 2.75 Å (of which 1 O is now 3.77 Å away), and lies 0.9 Å off the site, and 8 O atoms have moved 0.6 to 0.7 Å towards the defect's site. At a charge of +1, with one unpaired electron and 96% of the atoms' spin on one Zr, it has 7 O at 2.24 to 2.63 Å, where Ba had 6 O at 2.75 Å (of which 1 O is now 3.72 Å away), and lies 0.9 Å off the site. At a charge of 0, with two unpaired electrons and 93% of the atoms' spin on one Zr, it has 6 O at 2.40 to 2.65 Å, where Ba had 6 O at 2.75 Å. At a charge of −1, with three unpaired electrons and 72% of the atoms' spin on one Zr, it has 6 O at 2.44 to 2.61 Å, where Ba had 6 O at 2.75 Å. At a charge of −2, with two unpaired electrons and 72% of the atoms' spin on two Zr, it has 6 O at 2.38 to 2.57 Å, where Ba had 6 O at 2.75 Å.", "At a charge of +1 the defect can capture a hole from the valence-band top, which frees 3.64 eV. The atoms then move, by 3.9 amu^½ Å in mass-weighted distance, and give 1.33 eV to phonons, so the emission peaks at 2.31 eV. Of that relaxation, 0.45 eV is the correction for the cell's size, mostly for the ions' polarisation beyond it. The motion and its forces are only those within the cell. By the forces that set off that motion, the phonons' mean energy is 70 meV, and so the Huang–Rhys factor is 19. That makes the band 0.72 eV wide at half its height in the cold, and 0.77 eV at 300 K. The two states' parabolas cross 1.0 eV up, which is the classical barrier to capture without light. Any error in HSE06's gap passes into these energies. Stiff modes rule the phonons' mean energy, so the Huang–Rhys factor is a lower bound. The hole is taken from its band's edge, though by this method it first traps itself in this crystal, by 1.08 eV, which would lower the zero-phonon line by as much. In our tests in GaN, this method's emission peaks were 0.15 to 0.9 eV too low.", "At a charge of −2, but for the move of the conduction-band bottom to HSE06's, electrons are bound hardly more deeply than in the perfect crystal, if at all, and may lie on the host. So that charge isn't counted. Whether a charge more negative than −1 is stable isn't known, since that turns on an energy that this method can't give.", "These numbers aren't settled, and are only for information. With the Fermi level at the valence-band top, the formation energy came out at 16.17 eV at a charge of −2. Counted from the valence-band top, the runs put the level (−1/−2) at 6.29 eV.", "O₂ is taken as no richer than at 1000 K and 1 bar, and all else is at 0 K. With the Fermi level less than 1.97 eV above the valence-band top its energy is below zero, so it would form until it had pushed the Fermi level back.", "By this method, the last electron at a charge of −1 is bound hardly more deeply, if at all, than one that traps itself in the perfect crystal, which gains 0.93 eV with its self-interaction avoided. So it may belong or pass to the host, and that charge may not be stable. Each charge's spin was chosen at a k-point that splits degenerate levels, and in PBEsol unless another came close there, so a higher one may be the true one. Only the nearest neighbours are listed, so longer bonds may be left out. HSE06 often makes so wide a gap too narrow, by a few tenths of an eV or, in the widest, by over 2 eV, so levels may lie further from one edge or both than is given, and one just inside the true gap may be missed. The edges' error also passes into the formation energies of charged states, and of those with a shallow or localised carrier."], "on_the_method": {"known_error": "This sort of defect wasn't checked systematically, but donors' levels deeper than 0.1 eV were 0.4 eV from measured ones on average, and anion vacancies' 0.6 eV; formation energies were 0.5 eV off for Schottky and Frenkel pairs, nearly all in halides, and a like calculation of neutral oxygen vacancies was 0.8 eV off."}}, "run_times": {"this_property": ["Our DFT code, r²SCAN single point (35 atoms, 25 k-points): 15 s on 4 vCPUs (AMD EPYC).", "Our DFT code, HSE06 single point with band energies (35 atoms, 16 k-points, bands at 2 k-points): 2.0 min on 16 vCPUs (AMD EPYC).", "Our DFT code, r²SCAN single point with band energies (35 atoms, 50 k-points, bands at 4 k-points): 12 s on 16 vCPUs (AMD EPYC).", "Our DFT code, r²SCAN DFPT Γ-point phonons, permittivity and Born charges with their ground state (35 atoms, 25 k-points, further k-points of its own for the field's response): 83 s on 16 vCPUs (AMD EPYC).", "pydefect, finite-size charge corrections, 25 runs: 2 to 5 s each on 4 vCPUs, summing to 68 s.", "Its runs, timed or not, include those on the perfect crystal, and any on an element, but not those behind its hull of competing phases."]}}